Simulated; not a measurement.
{"material": "amorphous B₅₁Ti₂₅Al₂₄ oxide", "family": "silicate glasses and oxynitrides", "design": {"base": "B", "second": "Al", "second_percent": 24, "third": "Ti", "third_percent": 25, "fourth": null, "fourth_percent": 0, "nitrogen": 0}, "nominal_atomic_percent": {"Al": 9.14, "B": 19.43, "O": 61.9, "Ti": 9.52}, "method": "One cell of this glass, which learned potentials quenched from the melt and DFT then relaxed. One cell's values scatter about the glass's. Springs kept the hot anions from pairing. So fast a quench leaves more disorder than a real glass has, and the composition may really crystallise or unmix. VASP then calculated the cells in r²SCAN+rVV10 at one k-point, without spin. A cell counts as relaxed if no force is over 0.15 eV/Å. A learned potential proposes how the ions follow a strain or a field, and directions in which it slides are pinned. That can leave one cell's modulus a fifth too high. The moduli are Voigt's averages, an upper bound. Neighbours are counted within 1.32 times the cation's usual distance to its three nearest anions, and their means are over the cations. The mean bond length averages each kind of bond's median. The formation energy is from the elements' crystals and molecules, whose runs had their own cutoff and k-meshes, with no correction. The electrons' responses are plain r²SCAN's. The spectrum is of independent electrons on a finer mesh, with the empty bands raised by HSE06's shift. Tauc's line is fitted where α is 30,000 to 200,000 per cm, and no gap is given where it ends well below the cells' lowest transitions. The index is at 633 nm, from ε∞ in a finite field, with that spectrum's dispersion.", "check_against_measurements": {"summary": "Against measurements on dense films and bulk glasses of oxides and oxynitrides, this method's mean error, and its root-mean-square error in a change, were: density 1% low and 5% (45 cases); Young's modulus 18% low and 21% (29 cases); index 1% high and 3% (34 cases); dielectric constant κ 3% low and 37% (76 cases); Tauc gap 13% low and 23% (31 cases, and 1 with no value). Over amorphous materials of all sorts, they were 1% high and 2% for 50 bond lengths, and 1% high and 13% for 53 coordination numbers. No formation energy or thermal conductivity was compared.", "properties": {"density": {"bar": "met", "least_change_taken_as_resolved": "12%"}, "Young's modulus": {"bar": "missed, with an error in a change of 21% (23% among films), against a bar of 11% and 64% for predicting no change", "least_change_taken_as_resolved": "26%"}, "refractive index": {"bar": "missed, with an error in a change of 4.1% among films, against a bar of 3.5% and 19% for predicting no change", "least_change_taken_as_resolved": "7%"}, "dielectric constant κ": {"bar": "missed, with an error in a change of 37% (45% among films), against a bar of 15% and 90% for predicting no change", "least_change_taken_as_resolved": "57%"}, "Tauc gap": {"bar": "missed, with an error in a change of 23%, against a bar of 9% and 39% for predicting no change", "least_change_taken_as_resolved": "26%"}, "mean bond length": {"bar": "missed, with an error in a change of 2.7% among films, against a bar of 2% and 22% for predicting no change", "least_change_taken_as_resolved": "4%"}, "mean coordination number": {"bar": "missed, with an error in a change of 13% (15% among films), against a bar of 10% and 69% for predicting no change", "least_change_taken_as_resolved": "17%"}}}, "atoms_in_the_cell": {"Al": 9, "B": 19, "O": 62, "Ti": 10}, "density_g_per_cm3": 2.613, "youngs_modulus_gpa": 67.785, "mean_coordination": 3.974, "mean_bond_length_angstrom": 1.661, "formation_energy_ev_per_atom": -2.893, "static_dielectric_constant": 7.49, "refractive_index": 1.752, "tauc_gap_ev": 4.529, "bulk_modulus_gpa": 61.294, "shear_modulus_gpa": 25.76, "electronic_dielectric_constant": 2.976, "hse06_gap_between_levels_at_gamma_ev": 4.578, "failures": [], "structure_from_the_learned_potential": {"cubic_cell_side_angstrom": 10.651, "positions_angstrom": {"Al": [[4.497, 9.803, 6.041], [10.349, 5.299, 1.888], [2.243, 6.114, 1.66], [4.523, 3.772, 8.576], [3.209, 6.75, 9.325], [2.931, 8.985, 0.141], [1.171, 10.426, 2.353], [3.896, 7.019, 4.588], [4.893, 7.004, 1.873]], "B": [[4.239, 4.08, 1.747], [9.193, 3.966, 10.352], [2.416, 4.761, 8.291], [5.802, 7.809, 8.873], [7.235, 8.855, 10.604], [7.726, 2.266, 0.779], [8.582, 0.646, 8.678], [5.157, 9.556, 0.782], [9.834, 1.197, 1.805], [6.657, 7.744, 3.814], [7.062, 5.27, 8.287], [6.667, 10.006, 4.701], [8.544, 6.07, 3.735], [1.747, 9.132, 8.226], [5.579, 2.184, 1.719], [1.415, 7.539, 3.432], [6.832, 8.176, 6.777], [8.659, 6.632, 7.096], [0.581, 3.314, 9.128]], "O": [[2.919, 0.025, 5.393], [6.956, 9.038, 3.69], [2.22, 1.072, 2.936], [6.443, 1.775, 0.743], [3.846, 5.391, 5.147], [7.878, 5.526, 7.204], [1.089, 7.385, 4.86], [3.599, 8.328, 5.635], [1.231, 10.319, 8.584], [2.364, 6.181, 7.807], [1.105, 4.821, 5.884], [9.787, 2.464, 5.293], [6.69, 8.779, 9.326], [4.312, 8.676, 1.455], [4.843, 7.299, 9.647], [1.093, 4.437, 8.634], [6.426, 6.62, 1.244], [3.133, 3.828, 7.377], [3.211, 3.201, 1.655], [2.804, 7.014, 3.176], [3.993, 2.597, 4.858], [8.569, 1.603, 1.604], [8.008, 3.436, 0.147], [1.303, 4.673, 1.298], [1.335, 8.512, 7.076], [0.304, 1.757, 1.113], [9.883, 3.271, 9.434], [4.69, 10.482, 7.65], [4.68, 2.168, 9.15], [5.895, 7.502, 7.54], [9.359, 5.395, 4.592], [0.665, 6.787, 2.45], [2.525, 7.187, 0.307], [8.381, 8.193, 0.238], [6.307, 9.149, 5.997], [1.501, 9.009, 3.345], [5.305, 10.614, 4.634], [6.018, 4.457, 8.163], [7.52, 6.794, 4.247], [8.155, 7.876, 6.791], [8.77, 6.015, 2.379], [9.487, 0.431, 9.722], [0.121, 10.31, 5.373], [7.423, 5.89, 9.473], [9.088, 0.708, 7.417], [3.393, 4.907, 9.411], [4.903, 1.278, 2.425], [7.259, 0.786, 8.929], [5.488, 3.577, 1.897], [3.988, 5.446, 1.697], [4.419, 10.226, 10.491], [1.59, 10.046, 0.644], [1.306, 2.179, 9.322], [10.27, 3.724, 2.78], [1.707, 3.493, 3.995], [10.008, 6.549, 7.284], [7.719, 0.259, 4.936], [2.688, 8.556, 9.025], [5.342, 7.271, 3.594], [6.508, 9.534, 0.906], [10.136, 0.181, 2.62], [9.589, 5.18, 0.229]], "Ti": [[1.613, 9.367, 5.331], [9.287, 0.728, 5.637], [7.977, 6.412, 0.48], [0.616, 0.637, 9.984], [0.959, 6.556, 6.556], [1.498, 2.961, 2.209], [10.5, 3.933, 4.618], [2.915, 3.97, 5.474], [3.866, 1.087, 3.947], [5.413, 0.586, 9.061]]}}, "structure_relaxed_by_dft": {"cubic_cell_side_angstrom": 10.683, "positions_angstrom": {"Al": [[4.52, 9.842, 6.055], [10.374, 5.313, 1.89], [2.243, 6.12, 1.646], [4.549, 3.792, 8.598], [3.223, 6.777, 9.352], [2.952, 9.019, 0.132], [1.179, 10.449, 2.352], [3.906, 7.042, 4.599], [4.863, 7.021, 1.906]], "B": [[4.216, 4.071, 1.722], [9.203, 3.939, 10.373], [2.437, 4.781, 8.314], [5.813, 7.847, 8.897], [7.244, 8.882, 10.648], [7.733, 2.233, 0.769], [8.617, 0.631, 8.728], [5.171, 9.601, 0.797], [9.848, 1.184, 1.801], [6.672, 7.782, 3.816], [7.082, 5.301, 8.341], [6.691, 10.043, 4.716], [8.591, 6.123, 3.759], [1.759, 9.168, 8.244], [5.556, 2.147, 1.686], [1.441, 7.562, 3.428], [6.857, 8.214, 6.793], [8.71, 6.685, 7.135], [0.608, 3.326, 9.172]], "O": [[2.928, 0.03, 5.422], [6.93, 9.086, 3.679], [2.183, 1.078, 2.988], [6.452, 1.723, 0.745], [3.822, 5.414, 5.152], [7.943, 5.575, 7.293], [1.142, 7.397, 4.865], [3.622, 8.372, 5.624], [1.227, 10.351, 8.612], [2.384, 6.209, 7.829], [1.119, 4.837, 5.916], [9.833, 2.466, 5.307], [6.7, 8.81, 9.37], [4.32, 8.704, 1.456], [4.848, 7.333, 9.664], [1.118, 4.448, 8.665], [6.414, 6.667, 1.283], [3.16, 3.855, 7.391], [3.177, 3.192, 1.661], [2.841, 7.039, 3.156], [3.996, 2.605, 4.857], [8.586, 1.621, 1.627], [8.015, 3.368, 0.078], [1.291, 4.688, 1.295], [1.376, 8.558, 7.074], [0.295, 1.776, 1.125], [9.94, 3.277, 9.463], [4.717, 10.489, 7.682], [4.73, 2.178, 9.156], [5.923, 7.543, 7.563], [9.413, 5.442, 4.614], [0.681, 6.797, 2.457], [2.545, 7.212, 0.309], [8.377, 8.185, 0.254], [6.323, 9.174, 5.994], [1.524, 9.035, 3.343], [5.33, 0.011, 4.668], [6.031, 4.497, 8.174], [7.568, 6.859, 4.249], [8.185, 7.922, 6.816], [8.808, 6.051, 2.397], [9.529, 0.441, 9.776], [0.124, 10.343, 5.366], [7.405, 5.899, 9.551], [9.13, 0.694, 7.461], [3.419, 4.929, 9.437], [4.852, 1.254, 2.397], [7.288, 0.749, 8.967], [5.461, 3.546, 1.831], [3.982, 5.442, 1.695], [4.435, 10.261, 10.519], [1.619, 10.099, 0.643], [1.342, 2.192, 9.386], [10.308, 3.752, 2.806], [1.696, 3.509, 4.018], [10.07, 6.617, 7.281], [7.778, 0.233, 4.967], [2.683, 8.583, 9.058], [5.358, 7.276, 3.618], [6.522, 9.571, 0.911], [10.165, 0.136, 2.571], [9.56, 5.146, 0.265]], "Ti": [[1.633, 9.407, 5.325], [9.332, 0.726, 5.683], [7.962, 6.422, 0.525], [0.636, 0.644, 10.015], [0.993, 6.588, 6.564], [1.469, 2.963, 2.225], [10.54, 3.96, 4.653], [2.925, 3.973, 5.484], [3.863, 1.087, 3.955], [5.44, 0.578, 9.088]]}}, "run_times": ["melt and quench on the learned potential PET-MAD-S 1.6 (with VASP's single points, to correct its pressure), 6 runs (97 to 100 atoms): 6,352 to 8,248 s each on 4 vCPUs (AMD EPYC).", "r²SCAN+rVV10 relaxation in VASP, 6 runs (97 to 100 atoms): 403 to 1,214 s each on 16 vCPUs (AMD EPYC, Intel Xeon).", "r²SCAN response to a field in VASP, 4 runs (97 to 100 atoms): 625 to 1,627 s each on 16 vCPUs (AMD EPYC, Intel Xeon).", "r²SCAN+rVV10 force constants in VASP, 4 runs (97 to 100 atoms): 426 to 655 s each on 16 vCPUs (AMD EPYC, Intel Xeon).", "r²SCAN+rVV10 elastic constants in VASP, 5 runs (97 to 100 atoms): 808 to 1,189 s each on 16 vCPUs (AMD EPYC).", "HSE06 levels in VASP, 4 runs (97 to 100 atoms): 159 to 177 s each on 16 vCPUs (AMD EPYC).", "r²SCAN optical spectrum in VASP, 4 runs (97 to 100 atoms): 362 to 618 s each on 16 vCPUs (AMD EPYC, Intel Xeon).", "r²SCAN response to a field in VASP (again, by damped steps, as the Born charges had missed their sum rule) (100 atoms): 2,001 s on 16 vCPUs (AMD EPYC).", "r²SCAN+rVV10 elastic constants in VASP, with no result: 1,038 s on 16 vCPUs (AMD EPYC)."]}